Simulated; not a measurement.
{"formula": "Sr2IrInN", "space_group": "P4/mmm", "property": "plasma frequency and Fermi velocity", "method": {"name": "r²SCAN", "program": "The DFT code and BoltzTraP2 26.3.1", "known_error": "In our tests on 28 metals, its plasma frequencies missed the measured ones by 13% in the median and were mostly too high, most of all in the magnets Fe and FeSn, at 1.7 and 2.6 times the measured."}, "notes": ["BoltzTraP2 interpolated the bands from 2730 irreducible k-points. The sums over the Fermi surface are at 300 K, without spin–orbit coupling. The plasma frequency is Drude's, unscreened. All electrons are taken to have one mean free path λ, which isn't calculated. Correlations that make electrons heavier are left out."], "values": {"plasma_frequency_eV": 4.98, "rms_fermi_velocity_1e5_m_per_s": 6.06, "resistivity_times_mean_free_path_1e-16_ohm_m2": 13.1, "lowest_plasma_frequency_eV": 4.67, "highest_plasma_frequency_eV": 5.56, "resistivity_times_mean_free_path_along_best_axis_1e-16_ohm_m2": 10.4, "resistivity_times_mean_free_path_along_worst_axis_1e-16_ohm_m2": 15.0}, "structure": {"cell": {"a": 5.58, "c": 3.771}, "sites": [["Sr", "2e", 0, 0.5, 0.5], ["Ir", "1a", 0, 0, 0], ["In", "1c", 0.5, 0.5, 0], ["N", "1b", 0, 0, 0.5]], "relaxed_in": "r²SCAN", "starting_structure": "a calculated one from the Alexandria database"}, "ground_state": {"method": "r²SCAN", "program": "dft", "energy_above_hull_meV_per_atom": 84, "magnetic_order": "none"}, "notes_on_the_results": {"notes": ["The plasma frequency is 4.67 eV in the ab plane and 5.56 along c, with a root mean square of 4.98. On their own k-mesh, these sums have 0.61 states per eV and atom at the Fermi level.", "The resistivity times λ is 15.0 × 10⁻¹⁶ Ω m² in the ab plane and 10.4 along c, with a harmonic mean of 13.1."]}, "run_times": {"this_property": ["r²SCAN single point with band energies, 6 runs (5 atoms, 350 k-points): from 11 s (bands at 180 k-points) to 21 s (bands at 320 k-points) on 4 vCPUs (AMD EPYC), summing to 97 s.", "r²SCAN single point with band energies, 4 runs (5 atoms, 350 k-points): from 8 s (bands at 420 k-points) to 16 s (bands at 1,365 k-points) on 16 vCPUs (AMD EPYC), summing to 45 s.", "BoltzTraP2, band interpolation and Boltzmann transport, 5 runs (5 atoms): from 6 s (4 bands, 70 irreducible k-points) to 63 s (5 bands, 2,730 irreducible k-points) on 4 vCPUs (AMD EPYC), summing to 98 s.", "Together these used 25 vCPU-minutes."]}}